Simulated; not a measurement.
{"formula": "Ti2MnIr2AuAl2", "space_group": "P-4m2", "property": "Mössbauer parameters", "of": {"nucleus": "193Ir"}, "method": {"name": "r²SCAN", "program": "dft", "known_error": "These runs use's own PAW data, which differ from the ground state's."}, "notes": ["Spin–orbit coupling is left out, which can move the gradients at and beside Ir and Au. In our tests it moved some heavy elements' by next to nothing, and Bi's in Bi₂Se₃ by over half."], "values": {"sites": {"Ir1": {"isomer_shift_mm_per_s": 1.24, "quadrupole_splitting_mm_per_s": 2.09, "Vzz_1e21_V_per_m2": 13.5, "asymmetry": 0, "Vzz_axis": "along c"}, "Ir2": {"isomer_shift_mm_per_s": 0.48, "quadrupole_splitting_mm_per_s": -1.79, "Vzz_1e21_V_per_m2": -11.6, "asymmetry": 0, "Vzz_axis": "along c"}}, "mean_isomer_shift_mm_per_s": 0.86}, "structure": {"cell": {"a": 4.271, "c": 6.255}, "sites": [["Ti", "2g", 0, 0.5, 0.2319], ["Mn", "1a", 0, 0, 0], ["Ir", "1b", 0.5, 0.5, 0], ["Ir", "1d", 0, 0, 0.5], ["Au", "1c", 0.5, 0.5, 0.5], ["Al", "2g", 0, 0.5, 0.7601]], "relaxed_in": "r²SCAN", "starting_structure": "a calculated one from the Open Quantum Materials Database"}, "ground_state": {"method": "r²SCAN", "program": "dft", "energy_above_hull_meV_per_atom": 80, "magnetic_order": "none"}, "notes_on_the_results": {"notes": ["The parameters are for atoms at rest. Velocities are for the γ ray of 73 keV. The splitting has the sign of eQVzz, for the ground level's tabulated quadrupole moment Q of +751 mb (Stone, IAEA, INDC(NDS)-0833, 2021). A site's number counts its element's sites in the structure's order.", "By Löwdin's projections in the DFT code, Ir1's d orbitals hold 8.05 electrons, and dxy + dx²−y² − (dxz + dyz)/2 − dz² is −0.13, with z along the axis of Vzz; Ir2's d orbitals hold 8.15 electrons, and dxy + dx²−y² − (dxz + dyz)/2 − dz² is +0.09, with z along the axis of Vzz. These counts move charge from anions to cations, so they compare only between sites with like neighbours, and to about 0.03 electron. A positive imbalance makes Vzz more positive, but uneven p orbitals, which aren't counted, often outweigh it.", "The isomer shift is against Ir metal, from the density at the nucleus by a straight line that is fitted to the measured shifts of 7 sites. So few sites make the known error itself unsure, and five of them are complex ions, which we calculated in salts of our own choice."]}, "run_times": {"this_property": ["r²SCAN single point with electric field gradients (8 atoms, 3,528 k-points): 2.7 min on 4 vCPUs (Intel Xeon).", "r²SCAN single point with electric field gradients on a coarser k-mesh as a check (8 atoms, 1,620 k-points): 26 s on 4 vCPUs (Intel Xeon).", "r²SCAN single point (8 atoms, 768 k-points): 28 s on 4 vCPUs (AMD EPYC).", "Together these used 14 vCPU-minutes."]}}